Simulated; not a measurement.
{"formula": "Sr4Ru4O11", "space_group": "Pm", "property": "Bader charges", "method": {"name": "r²SCAN, with Bader's analysis of the density", "program": "our DFT code", "known_error": "In our tests on over 100 crystals, our DFT code's and VASP's mean charges of an element differed by 0.01 e in the median, and by about 0.3 e at most, in perchlorates, where our DFT code's match a calculation with all the electrons."}, "notes": ["Sites are numbered by element in the order of the structure's list, and are given only where an element's atoms differ by 0.05 e or more.", "A Bader charge is not an oxidation state: in a salt it's usually smaller, and in an alloy it also counts how the atoms share the space.", "Our own script averages the atoms' charges, and gives any maximum of the density on a bond between two like atoms of a non-metal or metalloid to those atoms.", "Electrons between the atoms, as in an electride, count as an atom's unless the density has a maximum there.", "The remaining notes are on the crystal's structure and ground state.", "Without a U, r²SCAN can turn an insulating oxide or halide with moments into a metal.", "r²SCAN can give a metal moments that are too large, or that the real one lacks, and can choose the wrong order."], "caution": "The crystal's structure or ground state is in some doubt; see the notes after the results.", "structure": {"cell": {"a": 5.55, "b": 7.868, "c": 5.564, "beta": 90.17}, "sites": [["Sr", "1a", 0, 0, 0], ["Sr", "1a", 0.5003, 0, 0.4877], ["Sr", "1b", 0.0438, 0.5, 0.9835], ["Sr", "1b", 0.5416, 0.5, 0.4821], ["Ru", "2c", 0.0206, 0.2531, 0.4913], ["Ru", "2c", 0.5211, 0.2559, 0.9883], ["O", "1a", 0.0295, 0, 0.5505], ["O", "1a", 0.5175, 0, 0.9432], ["O", "1b", 0.0088, 0.5, 0.4276], ["O", "2c", 0.2438, 0.2343, 0.2113], ["O", "2c", 0.3006, 0.2892, 0.7154], ["O", "2c", 0.7401, 0.2287, 0.2684], ["O", "2c", 0.7939, 0.2843, 0.7699]], "relaxed_in": "r²SCAN", "starting_structure": "a calculated one from the Open Quantum Materials Database"}, "values": {"mean_charges_e": {"Sr": 1.61, "Ru": 1.59, "O": -1.16}, "charges_of_unlike_sites_e": {"Ru1": 1.76, "Ru2": 1.41, "O1": -1.19, "O2": -1.09, "O3": -1.15, "O4": -1.18, "O5": -1.17, "O6": -1.17, "O7": -1.17}, "mean_basin_volumes_Å3": {"Sr": 15.7, "Ru": 12.4, "O": 11.9}}, "ground_state": {"method": "r²SCAN", "program": "our DFT code", "energy_above_hull_meV_per_atom": 103, "magnetic_order": "ferromagnetic"}, "notes_on_the_results": {"notes": ["The remaining notes are on the crystal's structure and ground state.", "Another structure of this formula, one built by analogy with a form of Sr₄Fe₄O₁₁, in space group Cmmm, lies 14 meV per atom below the crystal.", "The ground state leaves out spin–orbit coupling, which is strong on Ru, and can change or remove the moments, and with them the order and any gap."]}, "run_times": {"this_property": ["Our DFT code, r²SCAN single point with Bader charges (19 atoms, 432 k-points, spin-polarised): 2.2 min on 16 vCPUs (AMD EPYC)."]}}